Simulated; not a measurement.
{"formula": "RbLuBeF6", "space_group": "P2_1/m", "property": "lattice thermal conductivity", "of": {"temperature_K": 600}, "method": {"name": "the phonons' Boltzmann equation with three-phonon, four-phonon and isotope scattering, and wave-like tunnelling between branches, on forces from r²SCAN", "program": "The DFT code, phono3py 4.13 and FourPhonon 1.3, with our own scripts for the force constants", "known_error": "In our test of r²SCAN near 300 K on 7 crystals with such strongly damped phonons, it was typically a factor of 1.4 from the measured value, and mostly too low."}, "notes": ["The crystal is taken as perfectly ordered, and any mixing of its elements on one kind of site, as in a solid solution, would usually lower the conductivity, and greatly if their masses differ widely.", "The conductivity is a mean over directions, for the perfect lattice as it is at 0 K, whether or not that survives to this temperature.", "The force constants were fitted to the forces in 78 randomly displaced supercells, with Born charges found by perturbation theory with r²SCAN.", "The strongest bonds set the cubic forces' share, which says little of a loosely held atom.", "The carriers' medians are weighted by the heat that each mode carries, and that of the free path needn't be the product of the other two. These medians follow whichever modes still carry the heat, so more scattering can raise them.", "Branches are counted from the lowest at each wavevector.", "The phonons' mesh has 441 wavevectors, and a listed mode's share of the heat is that of all its equivalent wavevectors together. The modes nearest Γ also stand for the longer waves that the mesh misses, so their shares, and those of the lowest frequencies, depend on the mesh. The four-phonon rates are sampled at random, so the lifetime and share of a mode that is scattered mostly that way can be far off.", "Tunnelling between branches is in the conductivity, and is left out of the shares of the heat and of the medians.", "Wavevectors q are in the reciprocal axes of the conventional cell.", "The remaining notes are on the crystal's structure and ground state.", "r²SCAN puts Lu's filled 4f levels above fluorine's 2p band, so a fluoride's gap can be too narrow in r²SCAN. In our tests two Lu fluorides' gaps lay 1.2 to 1.3 eV under those with Y in place of Lu, against 0.2 to 0.3 in HSE06.", "The gap of a halide in r²SCAN is typically 25 to 35% too narrow, by our tests."], "caution": "Some of these results are doubtful; see the notes after them.", "values": {"conductivity_W_per_m_K": 1.3, "conductivity_by_axis_W_per_m_K": {"a": 1.2, "b": 1.6, "c": 1.2}, "principal_conductivities_W_per_m_K": [1.1, 1.2, 1.6], "isotopically_pure_conductivity_W_per_m_K": 1.3, "conductivity_in_100_nm_grains_W_per_m_K": 1.2, "conductivity_by_axis_within_one_100_nm_grain_W_per_m_K": {"a": 1.1, "b": 1.5, "c": 1.1}, "frequency_below_which_heat_is_carried_in_100_nm_grains_cm-1": {"50%": 47, "90%": 272}, "percent_of_heat_by_the_lowest_three_branches_in_100_nm_grains": 69, "lattice_thermal_diffusivity_mm2_per_s": 0.45, "isochoric_heat_capacity_MJ_per_m3_K": 2.92, "heat_carriers": {"median_free_path_nm": 9.9, "median_speed_km_per_s": 2.3, "median_lifetime_ps": 3.7, "percent_of_heat_capacity_that_carries_half_the_heat": 0.57}, "frequency_below_which_heat_is_carried_cm-1": {"50%": 46, "90%": 246}, "percent_of_heat_by_frequency_cm-1": {"0 to 50": 59, "50 to 100": 21, "100 to 150": 4, "150 to 200": 3, "200 to 250": 2, "250 to 300": 2, "300 to 350": 2, "350 to 400": 2, "over 400": 4}, "percent_of_heat_by_branch": {"1": 26, "2": 26, "3": 22, "4": 2, "5": 1, "6": 1, "7 to 54": 23}, "modes_that_carry_the_most_heat": [{"branch": 3, "at": "q = (0, 1/9, 0)", "equivalent_wavevectors": 2, "frequency_cm-1": 31, "speed_km_per_s": 4.8, "lifetime_ps": 10, "percent_of_heat": 3.4}, {"branch": 3, "at": "q = (0, 0, 1/7)", "equivalent_wavevectors": 2, "frequency_cm-1": 29, "speed_km_per_s": 4.0, "lifetime_ps": 12, "percent_of_heat": 3.1}, {"branch": 3, "at": "q = (0, 1/9, 1/7)", "equivalent_wavevectors": 4, "frequency_cm-1": 47, "speed_km_per_s": 4.6, "lifetime_ps": 3.8, "percent_of_heat": 2.2}, {"branch": 3, "at": "q = (1/7, 1/9, −1/7)", "equivalent_wavevectors": 4, "frequency_cm-1": 47, "speed_km_per_s": 4.3, "lifetime_ps": 4.0, "percent_of_heat": 2.1}, {"branch": 3, "at": "q = (1/7, 1/9, 0)", "equivalent_wavevectors": 4, "frequency_cm-1": 47, "speed_km_per_s": 4.3, "lifetime_ps": 3.9, "percent_of_heat": 2.1}, {"branch": 2, "at": "q = (0, 1/9, 0)", "equivalent_wavevectors": 2, "frequency_cm-1": 21, "speed_km_per_s": 3.3, "lifetime_ps": 12, "percent_of_heat": 2.0}, {"branch": 1, "at": "q = (0, 1/9, 1/7)", "equivalent_wavevectors": 4, "frequency_cm-1": 21, "speed_km_per_s": 2.2, "lifetime_ps": 15, "percent_of_heat": 2.0}, {"branch": 2, "at": "q = (1/7, 1/9, 0)", "equivalent_wavevectors": 4, "frequency_cm-1": 28, "speed_km_per_s": 2.7, "lifetime_ps": 8.9, "percent_of_heat": 1.9}], "heat_capacity_weighted_anharmonic_linewidth_percent_of_frequency": 7.9, "cubic_forces_at_classical_thermal_displacements_percent_of_harmonic": 26, "four_phonon_percent_of_heat_carrying_phonons_scattering": 22, "tunnelling_percent_of_conductivity": 35}, "structure": {"cell": {"a": 6.404, "b": 5.753, "c": 7.11, "beta": 113.95}, "sites": [["Rb", "2e", 0.083, 0.25, 0.216], ["Lu", "2e", 0.3927, 0.25, 0.8224], ["Be", "2e", 0.7683, 0.25, 0.5358], ["F", "2e", 0.573, 0.25, 0.6083], ["F", "2e", 0.9999, 0.25, 0.7288], ["F", "4f", 0.2428, 0.5329, 0.5974], ["F", "4f", 0.3237, 0.5012, 0.0291]], "relaxed_in": "r²SCAN", "starting_structure": "a calculated one from the Materials Project"}, "ground_state": {"method": "r²SCAN", "program": "dft", "energy_above_hull_meV_per_atom": 0, "magnetic_order": "none"}, "notes_on_the_results": {"notes": ["The direction of the lowest principal value lies 27° from the normal to a and b.", "The conductivity would be 22% higher without four-phonon scattering, and unchanged in the relaxation-time approximation.", "Our own correction for the longest sound waves, which phono3py's mesh samples poorly, gives 10% of the conductivity.", "The grains' walls are taken to scatter every phonon. The conductivity in grains includes 0.46 W/(m K) of tunnelling, which was calculated again with the walls' scattering added to the modes' widths. The values by axis within one grain include tunnelling.", "Tunnelling isn't calculated again for the mean values without four-phonon scattering and with one isotope of each element, but is held at 0.46 W/(m K).", "By the fitted force constants, the lowest optical mode at Γ is 77 cm⁻¹, with 92% of its kinetic energy on Rb; and the lowest mode of the waves that double the cell, at q = (1/2, 0, 1/2), is 44 cm⁻¹, with 45% of its kinetic energy on Lu, 32% on Rb and 22% on F. A mode can be low because its atoms are heavy, so these shares needn't show which atom is held most loosely.", "At 600 K its phonons are strongly damped. Heat then also shifts their frequencies, which is left out, and can change the value by a third or more.", "A separate calculation of its harmonic spectrum, by frozen waves, found no imaginary mode at its own wavevectors."]}, "run_times": {"this_property": ["Drawing of randomly displaced supercells: 2 s on 4 vCPUs (Intel Xeon).", "r²SCAN single point, 72 runs: from 8 s (54 atoms, 2×2×2 k-mesh) to 67 s (90 atoms, 2×2×2 k-mesh) on 16 vCPUs, summing to 22 min.", "r²SCAN single point, 10 runs: from 34 s (54 atoms, 6 k-points) to 52 s (90 atoms, 2 k-points) on 4 vCPUs (Intel Xeon), summing to 6.8 min.", "r²SCAN DFPT permittivity and Born charges with their ground state (18 atoms, 36 k-points, further k-points of its own for the field's response): 21 s on 16 vCPUs (Intel Xeon).", "phono3py and FourPhonon, phonon Boltzmann transport with three-phonon scattering and randomly sampled four-phonon processes, after a fit of force constants to given forces (18 atoms, 441 three-phonon q-points): 6.9 min on 16 vCPUs (AMD EPYC).", "Together these used 8.3 vCPU-hours."]}}